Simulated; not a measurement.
{"subject": "A step of wet etching: the Si–C bond of Si(OH)₃–CH₂OH, attacked in water by HF₂⁻, with 3 further water molecules", "context": "The cluster is a free molecule that stands for one site of a low-k film, as made or after a plasma, with no lattice to hold it. The etchant is met in buffered and dilute HF. Clusters and etchants are crossed systematically, so this needn't be a workable etch, and one step's rate isn't a film's etch rate.", "cluster_smiles": "O[Si:1](O)(O)[CH2:2]O", "etchant_smiles": "[F-:3].F", "numbered_atoms": "1 is the centre, 2 leaves it, and 3 or an atom like it attacks. Protons on N, O, S and halogens are free to move, so the names are of the starting forms.", "total_charge": -1, "method": {"search": "A learned potential (OrbMol-v2), with a correction for the solvent that we fitted to DFT, searched at random for the complexes, intermediates and saddles, with protons passing directly or by way of the other molecules. It kept only paths on which the named etchant breaks the named bond, though a water may bind the centre too, and which leave the cluster's other bonds whole. So an attack by another of the molecules, on another bond or on a capping group may be faster. Most of that search ran on a quicker network that we taught to copy the potential, which then refined the lowest. All structures are closed shells, so no path by way of radicals, or of the solid's own electrons and holes, was searched.", "structures_and_vibrations": "B3LYP-D4 in PySCF, in a C-PCM continuum of water with SMD's radii (but at least 2 Å for metals), then converged the lowest candidates, followed each saddle downhill to both its ends by relaxations in short steps, and gave the vibrations, by differences of its forces. Its basis is def2-SVP on H to F, and def2-TZVP on heavier atoms without the main groups' f functions, with diffuse functions on N, chalcogens and halogens. Every structure, vibration and energy here is from DFT or beyond. ", "energies": "Final energies are single points by PySCF, in the def2-TZVPD basis with density fitting, in SMD's continuum of water at 25 °C, with SMD18's radii for Br and I and at least 2 Å for each metal. Elements past Kr have def2's scalar-relativistic core potentials, and there is no other relativity, no spin–orbit coupling and no counterpoise correction. The second continuum is C-PCM, with 1.2 times the van der Waals radii (1.32 Å for H, and at least 2.4 Å for metals) and no surface tensions. The values in a vacuum are on the same structures. There most ions with two or more negative charges don't bind their last electrons, which only the basis holds in. CCSD(T) is a composite estimate of its basis limit in a vacuum, with ωB97M-V's solvation energy added: Hartree–Fock in quadruple zeta, MP2's correlation extrapolated from triple and quadruple zeta (both by PySCF), and Psi4's DLPNO-CCSD(T) less its local MP2 in triple zeta, with its normal cut-offs, but for a tight one on pairs and looser ones on triples. The bases are jun-cc-pV(n+d)Z for H, B to F and Al to Cl, cc-pwCVnZ for the d block, and aug-cc-pwCVnZ less its highest diffuse shell for the heavier p block, with core potentials from Cu on. The d block's outer cores and the heavier p block's d shells are correlated, and other cores are frozen. On 14 small reactions of ours, the local approximation was 0.014 eV (0.6% of their mean size) from canonical CCSD(T) on average, and at most 0.04 eV (3%), and bound every complex a little too weakly.", "charges_and_bond_orders": "Charges, Wiberg's bond orders (both in intrinsic atomic orbitals) and frontier levels are ωB97M-V's in SMD. Atoms are numbered by their lines in that point's own structure, and angles are in degrees.", "free_energies": "A free energy adds to each method's energy the zero-point and thermal terms of a rigid rotor and harmonic oscillator, with Grimme's free-rotor entropy for soft modes, at 1 mol/L. Each state is the lowest arrangement that was found for it, with no symmetry number or entropy of conformers, so values are for one bond. Changes of conformer and of hydrogen bonds, the moves of protons away from an intermediate's centre or within the reactants' and products' complexes, and a metal's uptake of water are all taken to be fast.", "barriers_and_rates": "The barrier is the largest rise in free energy along the path, from the separate reactants, their complex, or any intermediate that is reached before that rise's top. B3LYP-D4, with estimated thermal terms, judges which minima off the path are so reached. But where such a minimum seemed deep enough to raise the barrier, and its way in lay within about 30 kJ/mol of that top, ωB97M-V at 25 °C settles it for all methods. Every method's barrier is along the path that is lowest by ωB97M-V, which needn't be its own lowest. Rates are Eyring's, with no tunnelling or recrossing. The continuum is that of pure water at 25 °C at every temperature, which is a rough stand-in for a hot or concentrated bath, and its own entropy is counted in the energy. Bringing molecules together costs a gas's entropy here, so a barrier from the separate reactants probably grows too fast with temperature, by roughly 15 kJ/mol in 100 K, and these rates give no reliable activation energy."}, "known_errors": "These calculations missed their check against measurements, in every method. On 31 measured rates of molecules in water, ωB97M-V's barriers are 13 kJ/mol (17%) off on average, which is over a hundredfold in rate. It orders 49 of 53 clearly different pairs of molecules' rates rightly, but its differences are about as far off as the measured ones are large. Against 19 etch rates of Si, Ge and their compounds, each taken as one site's barrier, it's 27 kJ/mol (30%) off, and orders only 16 of 21 clear pairs rightly, so it doesn't predict selectivities. Its 22 activation energies are 30 kJ/mol (51%) too low on average. No molecule tested an oxidation, fluoride's attack on Si, or any bond of Si or Ge but Si–O, and nothing tested HfO₂, ZrO₂, a low-k film or any III–V compound but AlN. In our own tests, three new searches in place of the one, with an earlier and less thorough way of following them up, moved 102 barriers by 4 kJ/mol (6%) on average, 13 of them by over 10, and by at most 26. Converging and vibrating the structures again in a triple-zeta basis on every atom moved 21 smaller cases' barriers by 1.2 kJ/mol (1.4%) on average, and by at most 4. The forces leave out the grid's response. Adding it, on a finer grid, moved 34 structures' free energies by 0.3 kJ/mol on average (0.4% of a typical barrier), and by at most 3.", "separate_reactants": {"about": "The zero of every level is the cluster alone at 1 mol/L, and the etchant together with its waters at 1 mol/L, each in the continuum. The etchant's waters are arranged as in a further search, for forms with fewer hydrogen bonds, whose softer vibrations lower the free energy. ", "cluster": {"centre": "Si3", "centre's_charge": 1.87, "centre's_neighbours": [{"atoms": "Si3–C2", "group": "CH₂(O), which leaves", "length_ang": 1.866, "bond_order": 0.75, "charge": -0.49}, {"atoms": "Si3–O4", "group": "OH", "length_ang": 1.641, "bond_order": 0.76, "charge": -0.91, "hydrogen_bonds_accepted": 0, "angle_from_the_leaving_atom": 107}, {"atoms": "Si3–O5", "group": "OH", "length_ang": 1.642, "bond_order": 0.74, "charge": -0.92, "hydrogen_bonds_accepted": 0, "angle_from_the_leaving_atom": 112}, {"atoms": "Si3–O6", "group": "OH", "length_ang": 1.647, "bond_order": 0.75, "charge": -0.92, "hydrogen_bonds_accepted": 0, "angle_from_the_leaving_atom": 112}], "highest_filled_eV": -10.588, "lowest_empty_eV": 0.707}, "etchant_with_its_waters": {"molecules": "HF₂⁻ + 3 H₂O", "highest_filled_eV": -11.33, "imaginary_modes_counted_as_real_per_cm": ["52i"]}}, "mechanism": "associative: the centre takes a new group, and the bond breaks afterwards", "lowest_path_found": [{"point": "the reactants' complex", "molecules": "SiCH₆O₄ + HF₂⁻ + 3 H₂O", "free_energy_at_25_C_kJ_per_mol": {"ωB97M-V": 18.8, "PBE0-D3(BJ)": 13.1, "r²SCAN-D4": 6.8, "LC-ωPBE-D3(BJ)": 23.9, "CCSD(T)": 24.1, "ωB97M-V in C-PCM": 10.9}, "energy_without_thermal_terms_by_ωB97M-V_kJ_per_mol": -59.8, "centre": "Si2", "centre's_charge": 1.82, "centre's_neighbours": [{"atoms": "Si2–C5", "group": "CH₂(O), which leaves", "length_ang": 1.87, "bond_order": 0.76, "charge": -0.47}, {"atoms": "Si2–O1", "group": "OH", "length_ang": 1.636, "bond_order": 0.78, "charge": -0.94, "hydrogen_bonds_accepted": 0, "angle_from_the_leaving_atom": 106}, {"atoms": "Si2–O3", "group": "OH", "length_ang": 1.642, "bond_order": 0.77, "charge": -0.94, "hydrogen_bonds_accepted": 0, "angle_from_the_leaving_atom": 108}, {"atoms": "Si2–O4", "group": "OH", "length_ang": 1.651, "bond_order": 0.74, "charge": -0.92, "hydrogen_bonds_accepted": 1, "angle_from_the_leaving_atom": 113}]}, {"point": "saddle 1", "what": "Between the two ends of its descents, Si2–F7 forms.", "unstable_mode_per_cm": "150i", "that_mode_mostly_changes": ["Si2–F7"], "free_energy_at_25_C_kJ_per_mol": {"ωB97M-V": 55.9, "PBE0-D3(BJ)": 55.4, "r²SCAN-D4": 45.9, "LC-ωPBE-D3(BJ)": 62.4, "CCSD(T)": 64.8, "ωB97M-V in C-PCM": 54.7}, "energy_without_thermal_terms_by_ωB97M-V_kJ_per_mol": -31.4, "centre": "Si2", "centre's_charge": 1.79, "centre's_neighbours": [{"atoms": "Si2–C5", "group": "CH₂(O), which leaves", "length_ang": 1.885, "bond_order": 0.77, "charge": -0.46}, {"atoms": "Si2–O1", "group": "OH", "length_ang": 1.673, "bond_order": 0.69, "charge": -0.88, "hydrogen_bonds_accepted": 1, "angle_from_the_leaving_atom": 119}, {"atoms": "Si2–O3", "group": "OH", "length_ang": 1.688, "bond_order": 0.66, "charge": -0.9, "hydrogen_bonds_accepted": 1, "angle_from_the_leaving_atom": 97}, {"atoms": "Si2–O4", "group": "OH", "length_ang": 1.655, "bond_order": 0.75, "charge": -0.91, "hydrogen_bonds_accepted": 0, "angle_from_the_leaving_atom": 118}, {"atoms": "Si2–F7", "group": "F", "length_ang": 2.276, "bond_order": 0.19, "charge": -0.7, "hydrogen_bonds_accepted": 2, "angle_from_the_leaving_atom": 83}]}, {"point": "intermediate 1", "what": "an adduct", "molecules": "SiCH₆O₄F⁻ + HF + 3 H₂O", "free_energy_at_25_C_kJ_per_mol": {"ωB97M-V": 31.4, "PBE0-D3(BJ)": 32.4, "r²SCAN-D4": 23.0, "LC-ωPBE-D3(BJ)": 38.4, "CCSD(T)": 34.8, "ωB97M-V in C-PCM": 24.1}, "energy_without_thermal_terms_by_ωB97M-V_kJ_per_mol": -52.0, "centre": "Si2", "centre's_charge": 1.8, "centre's_neighbours": [{"atoms": "Si2–C5", "group": "CH₂(O), which leaves", "length_ang": 1.898, "bond_order": 0.73, "charge": -0.48}, {"atoms": "Si2–O1", "group": "OH", "length_ang": 1.792, "bond_order": 0.5, "charge": -0.82, "hydrogen_bonds_accepted": 1, "angle_from_the_leaving_atom": 90}, {"atoms": "Si2–O3", "group": "OH", "length_ang": 1.69, "bond_order": 0.68, "charge": -0.88, "hydrogen_bonds_accepted": 1, "angle_from_the_leaving_atom": 120}, {"atoms": "Si2–O4", "group": "OH", "length_ang": 1.68, "bond_order": 0.71, "charge": -0.92, "hydrogen_bonds_accepted": 0, "angle_from_the_leaving_atom": 122}, {"atoms": "Si2–F8", "group": "F", "length_ang": 1.779, "bond_order": 0.44, "charge": -0.65, "hydrogen_bonds_accepted": 0, "angle_from_the_leaving_atom": 90}]}, {"point": "saddle 2", "what": "Between the two ends of its descents, Si2–C5 breaks and H18 moves from F8 to C5.", "unstable_mode_per_cm": "834i", "that_mode_mostly_changes": ["C5–H18", "F8–H18"], "free_energy_at_25_C_kJ_per_mol": {"ωB97M-V": 143.8, "PBE0-D3(BJ)": 146.2, "r²SCAN-D4": 128.2, "LC-ωPBE-D3(BJ)": 155.9, "CCSD(T)": 148.4, "ωB97M-V in C-PCM": 145.5}, "energy_without_thermal_terms_by_ωB97M-V_kJ_per_mol": 77.0, "centre": "Si2", "centre's_charge": 1.87, "centre's_neighbours": [{"atoms": "Si2–C5", "group": "CH₂(O), which leaves", "length_ang": 2.303, "bond_order": 0.34, "charge": -0.51}, {"atoms": "Si2–O1", "group": "OH", "length_ang": 1.667, "bond_order": 0.71, "charge": -0.92, "hydrogen_bonds_accepted": 0, "angle_from_the_leaving_atom": 83}, {"atoms": "Si2–O3", "group": "OH", "length_ang": 1.663, "bond_order": 0.72, "charge": -0.92, "hydrogen_bonds_accepted": 0, "angle_from_the_leaving_atom": 83}, {"atoms": "Si2–O4", "group": "OH", "length_ang": 1.657, "bond_order": 0.73, "charge": -0.93, "hydrogen_bonds_accepted": 0, "angle_from_the_leaving_atom": 99}, {"atoms": "Si2–F7", "group": "F", "length_ang": 1.707, "bond_order": 0.49, "charge": -0.61, "hydrogen_bonds_accepted": 1, "angle_from_the_leaving_atom": 168}], "other_changing_bonds": [{"atoms": "C5–H18", "length_ang": 1.477, "bond_order": 0.33}, {"atoms": "F8–H18", "length_ang": 1.098, "bond_order": 0.46}]}, {"point": "the products' complex", "molecules": "SiH₃O₃F + CH₄O + F⁻ + 3 H₂O", "free_energy_at_25_C_kJ_per_mol": {"ωB97M-V": -102.0, "PBE0-D3(BJ)": -105.6, "r²SCAN-D4": -120.9, "LC-ωPBE-D3(BJ)": -92.0, "CCSD(T)": -101.8, "ωB97M-V in C-PCM": -114.3}, "energy_without_thermal_terms_by_ωB97M-V_kJ_per_mol": -189.4, "centre": "Si2", "centre's_charge": 1.99, "centre's_neighbours": [{"atoms": "Si2–C5", "group": "CH₃(O), which leaves", "length_ang": 4.561, "bond_order": 0, "charge": -0.21}, {"atoms": "Si2–O1", "group": "OH", "length_ang": 1.628, "bond_order": 0.77, "charge": -0.95, "hydrogen_bonds_accepted": 0}, {"atoms": "Si2–O3", "group": "OH", "length_ang": 1.626, "bond_order": 0.77, "charge": -0.95, "hydrogen_bonds_accepted": 0}, {"atoms": "Si2–O4", "group": "OH", "length_ang": 1.618, "bond_order": 0.8, "charge": -0.97, "hydrogen_bonds_accepted": 0}, {"atoms": "Si2–F7", "group": "F", "length_ang": 1.612, "bond_order": 0.61, "charge": -0.6, "hydrogen_bonds_accepted": 0}]}], "barrier": {"at_25_C_kJ_per_mol": {"ωB97M-V": 143.8, "PBE0-D3(BJ)": 146.2, "r²SCAN-D4": 128.2, "LC-ωPBE-D3(BJ)": 155.9, "CCSD(T)": 148.4, "ωB97M-V in C-PCM": 145.5}, "range_over_the_methods_kJ_per_mol": 27.7, "that_range_as_percent_of_ωB97M-V's_barrier": 19, "by_ωB97M-V_it_runs": "from the separate reactants to saddle 2", "its_parts_by_ωB97M-V_kJ_per_mol": {"energy_in_a_vacuum": 19.2, "the_continuum": 57.8, "zero_point_energy": 7.6, "thermal_enthalpy": -4.6, "minus_T_times_entropy": 63.8}, "the_same_rise_by_the_structures'_B3LYP-D4_kJ_per_mol": 174.7}, "rates": [{"celsius": 25, "barrier_by_ωB97M-V_kJ_per_mol": 143.8, "log10_of_the_rate_per_second_with_1_mol_per_L_of_etchant": {"ωB97M-V": -12.4, "PBE0-D3(BJ)": -12.8, "r²SCAN-D4": -9.7, "LC-ωPBE-D3(BJ)": -14.5, "CCSD(T)": -13.2, "ωB97M-V in C-PCM": -12.7}, "log10_of_the_dilute_rate_constant_from_the_separate_reactants_by_ωB97M-V_L_per_mol_s": -12.4}, {"celsius": 80, "barrier_by_ωB97M-V_kJ_per_mol": 155.2, "log10_of_the_rate_per_second_with_1_mol_per_L_of_etchant": {"ωB97M-V": -10.1, "PBE0-D3(BJ)": -10.4, "r²SCAN-D4": -7.8, "LC-ωPBE-D3(BJ)": -11.9, "CCSD(T)": -10.8, "ωB97M-V in C-PCM": -10.3}}], "other_minima": [{"point": "intermediate 2", "what": "an adduct", "molecules": "SiCH₇O₄F + F⁻ + 3 H₂O", "free_energy_at_25_C_kJ_per_mol": {"ωB97M-V": 32.4, "PBE0-D3(BJ)": 31.2, "r²SCAN-D4": 20.7, "LC-ωPBE-D3(BJ)": 37.6, "CCSD(T)": 38.3, "ωB97M-V in C-PCM": 25.8}, "energy_without_thermal_terms_by_ωB97M-V_kJ_per_mol": -53.9, "centre": "Si2", "centre's_charge": 1.8, "centre's_neighbours": [{"atoms": "Si2–C5", "group": "CH₂(O), which leaves", "length_ang": 1.896, "bond_order": 0.74, "charge": -0.47}, {"atoms": "Si2–O1", "group": "OH", "length_ang": 1.673, "bond_order": 0.72, "charge": -0.92, "hydrogen_bonds_accepted": 0, "angle_from_the_leaving_atom": 122}, {"atoms": "Si2–O3", "group": "OH", "length_ang": 1.685, "bond_order": 0.69, "charge": -0.88, "hydrogen_bonds_accepted": 1, "angle_from_the_leaving_atom": 120}, {"atoms": "Si2–O4", "group": "OH₂", "length_ang": 1.837, "bond_order": 0.45, "charge": -0.76, "hydrogen_bonds_accepted": 0, "angle_from_the_leaving_atom": 89}, {"atoms": "Si2–F7", "group": "F", "length_ang": 1.756, "bond_order": 0.46, "charge": -0.65, "hydrogen_bonds_accepted": 0, "angle_from_the_leaving_atom": 92}]}], "net_reaction": {"about": "That bond's reaction with the neutral reagent, between separate molecules in the continuum with no explicit water, each at 1 mol/L but for water, which is pure. Against eight measured equilibria, ωB97M-V's net reactions are 28 kJ/mol (109%) too favourable for the four in which HF replaces a borate's OH, and 6 (47%) off on average for the rest. Against the NBS tables (Wagman et al., J. Phys. Chem. Ref. Data 11, Suppl. 2, 1982), ωB97M-V in SMD hydrates a lone HF 14 kJ/mol (43%) too weakly, and a water 4 kJ/mol (16%) too strongly, which by itself makes the side with HF too high.", "smiles": "F + OC[Si](O)(O)O >> CO + O[Si](O)(O)F", "free_energy_at_25_C_kJ_per_mol": {"ωB97M-V": -152.4, "PBE0-D3(BJ)": -146.9, "r²SCAN-D4": -159.0, "LC-ωPBE-D3(BJ)": -147.7, "CCSD(T)": -155.0, "ωB97M-V in C-PCM": -155.8}, "energy_without_thermal_terms_by_ωB97M-V_kJ_per_mol": -148.8}, "other_saddles_or_held_points": {"about": "These are the structures' own B3LYP-D4 energies, with no thermal terms, above the reactants' complex. None is on the paths above.", "list": [{"between": ["the reactants' complex", "intermediate 2"], "is_a_saddle": true, "energy_kJ_per_mol": 49.2, "changing_bonds_ang": ["Si–F 2.39", "O–H 1.39", "F–H 1.02"]}, {"between": ["the reactants' complex", "the products' complex"], "is_a_saddle": true, "energy_kJ_per_mol": 169.4, "changing_bonds_ang": ["Si–C 2.12", "C–H 1.37", "F–H 2.35"]}, {"between": ["the products' complex", "a side reaction's product"], "is_a_saddle": true, "energy_kJ_per_mol": 185.2, "changing_bonds_ang": ["Si–C 2.70", "O–H 1.43", "C–H 1.75", "F–H 1.01", "O–H 1.03"]}]}, "starts_in_the_search": 7658, "doubts": ["Some of these results are doubtful; see the notes after them."], "series": ["Si(OH)₃ bound to an organic group, in which what changes is the group that leaves", "Si(OH)₃–CH₂OH with each etchant"], "structures_ang": {"the separate cluster": ["O -1.852 -0.685 -0.573", "C -0.728 0.120 -0.962", "Si 0.519 0.175 0.426", "O -0.168 1.027 1.649", "O 1.890 0.963 -0.014", "O 0.987 -1.332 0.895", "H -2.470 -0.739 -1.317", "H -1.045 1.150 -1.213", "H -0.238 -0.293 -1.863", "H 0.285 1.082 2.504", "H 2.515 0.527 -0.614", "H 0.305 -1.996 1.083"], "the reactants' complex": ["O -0.524 0.783 2.265", "Si -0.626 -0.311 1.053", "O 0.775 -1.127 0.795", "O -1.047 0.508 -0.318", "C -1.921 -1.547 1.593", "O -2.145 -2.513 0.553", "F 2.516 -0.153 -0.950", "F 1.755 -1.048 -2.929", "O 1.201 2.212 -0.828", "O 1.233 2.807 1.846", "O -0.928 -0.838 -2.640", "H 0.124 1.532 2.176", "H 1.447 -0.759 0.168", "H -1.038 0.009 -1.181", "H -2.855 -1.009 1.837", "H -1.586 -2.043 2.524", "H -2.825 -3.136 0.848", "H 2.129 -0.636 -2.016", "H 1.799 1.435 -0.920", "H 0.317 1.794 -0.768", "H 2.106 2.615 2.220", "H 1.333 2.668 0.869", "H -1.277 -0.315 -3.377", "H 0.036 -0.925 -2.820"], "saddle 1": ["O 1.575 0.150 -0.449", "Si 0.948 -0.012 1.094", "O 1.069 -1.690 1.234", "O 1.944 0.490 2.316", "C -0.915 0.120 1.351", "O -1.412 1.386 1.793", "F 0.782 2.238 0.799", "F -1.732 0.570 -2.518", "O -0.647 -3.063 -0.469", "O -0.039 -1.113 -2.270", "O -0.499 2.901 -1.461", "H 1.644 1.082 -0.712", "H 1.939 -2.081 1.059", "H 2.015 1.457 2.345", "H -1.193 -0.642 2.099", "H -1.409 -0.185 0.407", "H -0.737 2.035 1.494", "H -1.024 -0.178 -2.412", "H -0.075 -2.646 0.218", "H -1.547 -3.014 -0.110", "H 0.636 -0.669 -1.696", "H -0.359 -1.869 -1.711", "H -0.927 2.081 -1.774", "H -0.035 2.651 -0.627"], "intermediate 1": ["O 0.791 -1.632 -0.691", "Si 1.267 -0.662 0.739", "O 1.627 0.674 -0.231", "O 2.508 -1.753 1.042", "C -0.477 -0.887 1.453", "O -0.863 0.062 2.468", "F -1.266 -1.682 -1.870", "F 1.741 0.273 2.175", "O 0.402 1.809 -2.371", "O -2.123 0.949 -1.651", "O -2.306 1.942 0.967", "H 1.517 -1.963 -1.240", "H 0.879 1.345 -1.637", "H 3.050 -1.511 1.806", "H -1.224 -0.820 0.648", "H -0.553 -1.914 1.857", "H -0.039 0.429 2.833", "H -0.344 -1.652 -1.347", "H 0.707 1.377 -3.183", "H 1.967 1.426 0.277", "H -2.235 1.556 0.064", "H -1.966 -0.017 -1.687", "H -1.263 1.321 -1.962", "H -1.796 1.330 1.542"], "saddle 2": ["O 0.295 1.056 2.271", "Si 0.486 1.484 0.671", "O 1.944 1.545 -0.125", "O -0.849 1.711 -0.283", "C 0.743 -0.789 0.402", "O 1.274 -1.065 -0.925", "F 0.597 3.147 1.036", "F -1.794 -0.733 0.134", "O -1.400 5.012 0.617", "O 0.940 -3.777 -1.233", "O -1.844 -3.355 -0.939", "H 0.230 1.815 2.872", "H 2.167 0.733 -0.612", "H -1.427 0.940 -0.411", "H 1.611 -0.632 1.055", "H 0.331 -1.735 0.813", "H 0.622 -0.790 -1.588", "H -0.722 -0.609 0.336", "H -2.097 4.569 0.110", "H -0.717 4.323 0.741", "H 1.178 -2.819 -1.178", "H 1.190 -4.044 -2.130", "H -1.873 -2.450 -0.574", "H -0.886 -3.538 -1.059"], "the products' complex": ["O -2.302 0.001 0.131", "Si -1.869 1.178 -0.907", "O -0.897 2.302 -0.248", "O -1.327 0.617 -2.324", "C 0.669 0.539 2.829", "O 1.355 -0.166 1.797", "F -3.258 1.940 -1.207", "F 1.131 0.132 -2.504", "O 1.642 1.536 -0.339", "O -0.416 -1.862 0.573", "O 0.922 -2.308 -1.699", "H 1.357 1.290 3.243", "H 0.086 2.095 -0.248", "H -0.333 0.432 -2.437", "H -0.224 1.056 2.437", "H 0.359 -0.142 3.640", "H 0.738 -0.830 1.407", "H 1.560 0.983 -1.160", "H 1.634 0.893 0.412", "H -1.644 -0.723 0.310", "H 0.045 -2.107 -0.279", "H -0.666 -2.696 0.998", "H 0.409 -2.782 -2.370", "H 1.027 -1.377 -2.054"], "intermediate 2": ["O 2.410 0.138 1.274", "Si 0.834 -0.423 1.270", "O -0.420 0.702 1.283", "O 0.908 -0.316 -0.562", "C 0.431 -2.269 1.116", "O 0.103 -2.957 2.335", "F 0.815 -0.502 3.024", "F 1.611 1.697 -1.626", "O -2.179 1.370 -0.739", "O -0.533 3.019 -2.241", "O -1.333 -0.927 -1.909", "H 2.772 0.257 2.163", "H -0.743 0.916 2.171", "H 0.096 -0.612 -1.060", "H 1.295 -2.764 0.636", "H -0.412 -2.389 0.413", "H 0.295 -2.345 3.064", "H 1.245 0.607 -1.031", "H -1.663 2.002 -1.295", "H -1.582 1.178 0.021", "H 0.316 2.529 -2.048", "H -0.676 2.913 -3.193", "H -1.791 -1.693 -1.532", "H -1.798 -0.132 -1.534"]}, "notes_on_the_results": {"doubts": ["The structures' own method gives a barrier 31 kJ/mol higher, so ωB97M-V's own saddle may lie elsewhere."]}, "run_times": ["search by a learned potential (OrbMol-v2) plus a model of solvation (24 atoms): 683 s on 32 vCPUs (Intel Xeon).", "convergence of saddles, with the descents to their ends, by B3LYP-D4 in C-PCM water, in PySCF, 5 runs (24 atoms): 202 to 1,633 s each on 8 vCPUs (AMD EPYC, Intel Xeon).", "relaxation of the lowest candidates by B3LYP-D4 in C-PCM water, in PySCF, 5 runs (24 atoms): 173 to 346 s each on 8 vCPUs (AMD EPYC).", "vibrations by B3LYP-D4 in C-PCM water, in PySCF, 8 runs (24 atoms): 421 to 694 s each on 16 vCPUs (AMD EPYC, Intel Xeon).", "def2-TZVPD single points in PySCF, in four functionals in SMD water, and in ωB97M-V also in C-PCM and a vacuum, 16 runs (2 to 24 atoms): 11 to 887 s each on 4 vCPUs (AMD EPYC, Intel Xeon).", "search by a learned potential (OrbMol-v2) plus a model of solvation, 3 runs (12 atoms): 67 to 333 s each on 16 vCPUs (AMD EPYC, Intel Xeon).", "relaxation of the lowest candidates by B3LYP-D4 in C-PCM water, in PySCF, 8 runs (2 to 12 atoms): 12 to 149 s each on 4 vCPUs (AMD EPYC, Intel Xeon).", "vibrations by B3LYP-D4 in C-PCM water, in PySCF, 7 runs (2 to 12 atoms): 7 to 205 s each on 4 vCPUs (AMD EPYC, Intel Xeon).", "search by a learned potential (OrbMol-v2) plus a model of solvation, 3 runs (2 to 8 atoms): 11 to 142 s each on 4 vCPUs (AMD EPYC)."]}